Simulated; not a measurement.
{"step": "Ru(C2H5)(CO)2* → Ru(C2H5)(CO)* + CO*", "face": "Ru(10-11)", "about": "Part of a network of reactions for the thermal atomic layer deposition of Ru on itself. The slab was cut from the crystal at rev-vdW-DF2's lattice (a = 2.711, c = 4.276 Å), and is 6.5 Å thick, with its lowest 50% of atoms held. In rev-vdW-DF2 its surface energy is 10% above that of the lowest face that was tried, (0001). In rev-vdW-DF2's tests of this slab with Cl, CO and an adatom, a finer k-mesh than the energies' moved an energy of adsorption by up to 0.02 eV (1.0%), a wider cell (where the site was the same) by 0.008 eV (0.4%), and more held layers by 0.09 eV (4.8%), where the percentages are of those energies' mean size.", "method": "Plane-wave PAW DFT in our DFT code. rev-vdW-DF2 made the structures and vibrations, from starts that learned potentials proposed, and r²SCAN+rVV10, optB88-vdW and RPBE are single points on those structures. optB88-vdW is close kin to rev-vdW-DF2, so their agreement shows little, and RPBE has no dispersion, so it binds large fragments too weakly. A star marks what is adsorbed. Each fragment is alone in its cell on a clean face, where a film that grows is crowded and rough. Energies are electronic, with no zero-point energy unless they say so. The slab is Ru56, with its lowest 28 atoms held, in a cell of 0.93 nm² by 25 Å, with a dipole correction. Its k-mesh is 2×2 shifted for structures and 3×3 for energies, which are extrapolated from a Gaussian smearing of 0.2 eV. Each energy had a search for lower electronic states. rev-vdW-DF2's also tested for a magnet, and the other methods have spin only where it found one. Wavenumbers are with the slab held still, so by the reduced mass the stretch of a bond to one of its atoms is too low, by up to about half where that atom is much the lighter. Reactants and products are each at their lowest found, and apart, from runs that aren't among those timed here. Atoms count as bonded within 1.22 times the sum of their covalent radii plus 0.1 Å, and hollows of different stacking aren't told apart.", "search": "The learned potential PET-MAD began 18 scans and 40 guesses with the bonds half made, and refined the lowest, which it also tried at 24 other places. Another learned potential climbed from 32 copies of the lowest tops. DFT tried 3 of the lowest paths, and a lower one may exist. Moves between sites and conformers are taken to be faster than the step. One calculator jumped between all these structures, which is the likely cause of any warning on its trajectory's energy.", "known_errors": ["Against 15 barriers of small molecules on Ru, Rh, Ir and NiAl, derived from measurements (three are those of functionals that match molecular beams, one of them RPBE), the mean absolute error was 0.41 eV (46% of the mean size) in rev-vdW-DF2, 0.50 (55%) in r²SCAN+rVV10, 0.35 (39%) in optB88-vdW and 0.16 (18%) in RPBE. On average rev-vdW-DF2 put the 7 from the gas 0.56 eV (77%) too low, the 5 splittings on the surface 0.29 eV (31%) too low and the 3 recombinations 0.28 eV (22%) too high. In rev-vdW-DF2, 29 differences between them of over 0.2 eV (0.87 on average) were 58% off, and 86% had the right sign. So rev-vdW-DF2 missed our pass mark (0.2 eV and 25%, with differences under 50% off and 85% right in sign). RPBE met it. Trends between faces are barely tested. No measured case had a halogen, a precursor or a large ligand, or was on Mo or a silicide.", "In all 26 whole reactions that were checked against tabulated enthalpies (of metal halides, carbonyls and RuO₄), all four methods put the way from the gaseous precursor to the film too far uphill, by a mean 1.6 to 1.9 eV a molecule (47% to 57% of the mean size). Their spread doesn't show this error, and how it's shared among the steps is unknown.", "A random 162 steps were searched again on PET-MAD alone, about three times as hard and from another seed. In rev-vdW-DF2 its top was over 0.1 eV lower (about 14% of a typical barrier) in 24, and that much higher in 11. Only 10 of the lower ones were converged saddles that lead to the products, and those were at most 0.5 eV lower.", "As a test of the program alone, VASP made r²SCAN+rVV10 single points on the same structures for 1099 steps of smaller fragments without spin. Its barriers differed from our DFT code's by a mean 0.004 eV (0.6% of their mean size), and by at most 0.03."], "outcome": "The top is a saddle that was converged on DFT's forces, with a negative curvature along its mode. DFT relaxations from its two sides gave the structures before and after it. Those could stop at 0.05 eV/Å, so either may be a shelf and no true minimum.", "top_above_the_reactants_eV": {"rev-vdW-DF2": 0.09, "r²SCAN+rVV10": 0.12, "optB88-vdW": 0.07, "RPBE": 0.01, "range": "0.11 eV, of values near zero (0.05 eV without RPBE)"}, "reaction_energy_eV": {"rev-vdW-DF2": -0.13, "r²SCAN+rVV10": -0.07, "optB88-vdW": -0.09, "RPBE": -0.21, "range": "0.14 eV, 112% of their mean size (0.06 eV without RPBE)", "signs": "agree"}, "rates": {"about": "By transition-state theory, at kT/h over the highest in free energy of the top and the two sides, with no tunnelling, diffusion or count of equivalent paths. Where two fragments meet, a constant is per site, and is to be multiplied by both coverages. The adsorbate's atoms vibrate harmonically on a rigid slab, with imaginary modes and those under 50 cm⁻¹ raised to that, which understates the entropy of what is loosely bound.", "°C": [200, 300, 400], "forward": {"rev-vdW-DF2_zero_point_change_to_the_top_eV": -0.02, "rev-vdW-DF2_prefactor_over_the_top_at_300_°C_per_s": "4.8e+12", "log10_rate_constant_per_s": {"rev-vdW-DF2": [11.9, 12.0, 12.2], "r²SCAN+rVV10": [11.6, 11.8, 11.9], "optB88-vdW": [12.2, 12.3, 12.4], "RPBE": [12.8, 12.8, 12.8], "range": [1.2, 1.0, 0.9], "range_without_RPBE": [0.6, 0.5, 0.5]}}, "backward": {"rev-vdW-DF2_zero_point_change_to_the_top_eV": 0.04, "rev-vdW-DF2_prefactor_over_the_top_at_300_°C_per_s": "9.0e+11", "log10_rate_constant_per_s": {"rev-vdW-DF2": [9.2, 9.7, 10.0], "r²SCAN+rVV10": [9.5, 10.0, 10.2], "optB88-vdW": [9.9, 10.3, 10.5], "RPBE": [9.2, 9.7, 10.0], "range": [0.7, 0.6, 0.5], "range_without_RPBE": [0.7, 0.6, 0.5]}}}, "in_rev-vdW-DF2": {"apart": {"Ru(C2H5)(CO)2*": "Ru to 4 Ru; C to 3 Ru (×2); O to 1 Ru", "Ru(C2H5)(CO)*": "Ru to 4 Ru; C to 3 Ru; O to 1 Ru", "CO*": "C to 4 Ru"}, "along_the_path": {"before": {"eV_against_the_top_on_the_structures_mesh": -0.09, "parting_Ru1–C9_Å": 2.52, "bonded": "Ru to 4 Ru; C to 3 Ru; C to 2 Ru; O to 1 Ru"}, "top": {"eV_against_the_top_on_the_structures_mesh": 0.0, "parting_Ru1–C9_Å": 2.79, "bonded": "Ru to 4 Ru; C to 2 Ru (×2); O to 1 Ru"}, "after": {"eV_against_the_top_on_the_structures_mesh": -0.06, "parting_Ru1–C9_Å": 3.3, "bonded": "Ru to 4 Ru; C to 3 Ru; C to 2 Ru; O to 1 Ru"}}, "at_the_top": {"bonds_to_the_slab_Å": {"Ru1–Ru(s)": [2.51, 2.62, 2.65, 2.77], "C9–Ru(s)": [1.99, 2.09], "C11–Ru(s)": [2.05, 2.29], "O12–Ru(s)": [2.22]}, "own_bonds_Å": {"Ru1–C2": 2.07, "Ru1–C5": 2.44, "C2–C5": 1.5, "Ru1–H6": 2.01, "C5–H6": 1.16, "C9–O10": 1.2, "Ru1–C11": 1.94, "C11–O12": 1.24}, "bader_charge_e": -0.72, "bader_charges_e": {"Ru1": 0.4, "C2": -0.16, "C5": -0.03, "C9": 0.61, "O10": -1.1, "C11": 0.46, "O12": -1.08}, "work_function_eV": {"clean": 5.2, "with_it": 4.74}, "d_band_centre_of_the_bonded_atoms_when_clean_eV": -1.38, "largest_move_of_a_slab_atom_Å": 0.14, "wavenumbers_cm-1": "69i 66 93 101 118 140 150 174 179 259 268 303 309 323 325 397 421 483 546 675 843 884 1022 1043 1124 1339 1386 1410 1457 1469 1670 2347 2980 2991 3054 3082", "structure_Å": "Ru1 0.00 0.00 1.70; C2 0.18 0.37 3.73; H3 -0.74 0.89 4.04; H4 1.09 0.89 4.05; C5 0.16 -1.12 3.87; H6 -0.03 -1.65 2.85; H7 1.13 -1.54 4.18; H8 -0.68 -1.51 4.46; C9 -2.68 -0.73 1.43; O10 -2.66 -0.62 2.63; C11 1.90 0.29 1.50; O12 2.95 0.14 2.15; Ru(s) 1.33 1.27 -0.20; Ru(s) 1.27 -1.49 -0.25; Ru(s) -1.30 1.37 0.05; Ru(s) -1.33 -1.57 0.08; Ru(s) -3.53 -0.11 -0.26; Ru(s) 3.62 -0.14 0.05"}}, "run_times": ["a search for a fragment's poses with the learned potential PET-MAD (68 atoms): 513 s on 16 vCPUs (AMD EPYC).", "a search for a step's saddles with the learned potential PET-MAD (68 atoms): 730 s on 16 vCPUs (AMD EPYC).", "rev-vdW-DF2 search for a saddle and its ends in our DFT code, with the learned potential PET-MAD choosing the steps, 2 runs (68 atoms): 544 to 758 s each on 16 vCPUs (AMD EPYC, Intel Xeon).", "rev-vdW-DF2 relaxation of a slab in our DFT code (56 atoms): 27 s on 16 vCPUs (AMD EPYC).", "rev-vdW-DF2 single point on a slab in our DFT code, with a search for lower electronic states, 3 runs (56 to 68 atoms): 19 to 386 s each on 16 vCPUs (AMD EPYC).", "r²SCAN+rVV10 single point on a slab in our DFT code, with a search for lower electronic states, 2 runs (56 to 68 atoms): 107 to 146 s each on 16 vCPUs (AMD EPYC).", "optB88-vdW single point on a slab in our DFT code, with a search for lower electronic states, 2 runs (56 to 68 atoms): 42 to 68 s each on 16 vCPUs (AMD EPYC, Intel Xeon).", "RPBE single point on a slab in our DFT code, with a search for lower electronic states, 2 runs (56 to 68 atoms): 29 to 63 s each on 16 vCPUs (AMD EPYC, Intel Xeon).", "searches for saddles and their ends with a learned potential, and not DFT (68 atoms): 18 s on one shared H100.", "rev-vdW-DF2 force constants of an adsorbate by finite differences in our DFT code, 2 runs (68 atoms): 935 to 1,470 s each on 16 vCPUs (AMD EPYC, Intel Xeon)."]}